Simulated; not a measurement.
{"formula": "Ge2IrTe2Se2", "space_group": "C2/m", "property": "plasma frequency and Fermi velocity", "method": {"name": "r²SCAN+rVV10", "program": "Our DFT code and BoltzTraP2 26.3.1", "known_error": "In our tests on 28 metals, its plasma frequencies missed the measured ones by 13% in the median and were mostly too high, most of all in the magnets Fe and FeSn, at 1.7 and 2.6 times the measured."}, "notes": ["BoltzTraP2 interpolated the bands from 314 irreducible k-points. The sums over the Fermi surface are at 300 K, without spin–orbit coupling. The plasma frequency is Drude's, unscreened. All electrons are taken to have one mean free path λ, which isn't calculated. Correlations that make electrons heavier are left out."], "structure": {"cell": {"a": 11.405, "b": 3.82, "c": 8.649, "beta": 116.01}, "sites": [["Ge", "4i", 0.2342, 0, 0.1939], ["Ir", "2a", 0, 0, 0], ["Te", "4i", 0.4676, 0, 0.1879], ["Se", "4i", 0.1863, 0, 0.6056]], "relaxed_in": "r²SCAN+rVV10", "starting_structure": "a calculated one from the Alexandria database"}, "values": {"plasma_frequency_eV": 2.6, "rms_fermi_velocity_1e5_m_per_s": 4.38, "resistivity_times_mean_free_path_1e-16_ohm_m2": 32.8, "lowest_plasma_frequency_eV": 2.22, "highest_plasma_frequency_eV": 3.09, "resistivity_times_mean_free_path_along_best_axis_1e-16_ohm_m2": 22.9, "resistivity_times_mean_free_path_along_worst_axis_1e-16_ohm_m2": 47.5}, "ground_state": {"method": "r²SCAN+rVV10", "program": "our DFT code", "energy_above_hull_meV_per_atom": 99, "magnetic_order": "none"}, "repeats": [{"of": "a sum over the Fermi surface", "report": ["Fermi surface at 300 K, on the structure that our DFT code relaxed, by BoltzTraP2 on VASP's bands in r²SCAN+rVV10 without spin–orbit coupling.", "The plasma frequency is 3.13 eV along b, 2.43 at 3° from c and 2.28 at 3° from the normal to the bc plane, with a root mean square of 2.64. The root-mean-square velocity is 4.39 × 10⁵ m/s. On its own k-mesh and at 300 K, this sum has 0.33 states per eV and atom at the Fermi level.", "With one mean free path for all electrons, the resistivity times that path is 22.5 × 10⁻¹⁶ Ω m² along b, 37.2 at 8° from c and 46.6 at 8° from the normal to the bc plane, with a harmonic mean of 32.3.", "Each run chooses its own uniform k-mesh, which here has 3,456 points, so part of any difference from another run may be the mesh's."], "run_times": {"this_calculation": ["BoltzTraP2, band interpolation and Boltzmann transport, 3 runs (7 atoms, 4 bands): from 3 s (134 irreducible k-points) to 6 s (913 irreducible k-points) on 4 vCPUs (AMD EPYC), summing to 12 s."]}}], "notes_on_the_results": {"notes": ["The plasma frequency is 3.09 eV along b, 2.42 along c and 2.22 normal to the bc plane, with a root mean square of 2.60. On their own k-mesh, these sums have 0.33 states per eV and atom at the Fermi level.", "The resistivity times λ is 22.9 × 10⁻¹⁶ Ω m² along b, 37.4 at 6° from c and 47.5 at 6° from the normal to the bc plane, with a harmonic mean of 32.8."]}, "run_times": {"this_property": ["Our DFT code, r²SCAN+rVV10 single point with band energies, 3 runs (7 atoms, 288 k-points): from 8 s (bands at 134 k-points) to 10 s (bands at 320 k-points) on 16 vCPUs (AMD EPYC), summing to 26 s.", "BoltzTraP2, band interpolation and Boltzmann transport, 2 runs (7 atoms, 4 bands): 3 s (134 irreducible k-points) and 3 s (314 irreducible k-points) on 4 vCPUs (AMD EPYC).", "Together these used 7.3 vCPU-minutes."]}}